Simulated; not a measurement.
{"formula": "AgBiOF2", "space_group": "Cmcm", "property": "Bader charges", "method": {"name": "r²SCAN, with Bader's analysis of the density", "program": "our DFT code", "known_error": "In our tests on over 100 crystals, our DFT code's and VASP's mean charges of an element differed by 0.01 e in the median, and by about 0.3 e at most, in perchlorates, where our DFT code's match a calculation with all the electrons."}, "notes": ["A Bader charge is not an oxidation state: in a salt it's usually smaller, and in an alloy it also counts how the atoms share the space.", "Our own script averages the atoms' charges, and gives any maximum of the density on a bond between two like atoms of a non-metal or metalloid to those atoms.", "The values leave out spin–orbit coupling.", "The remaining notes are on the crystal's structure and ground state.", "r²SCAN puts Cu's and Ag's filled d levels too high, so such a compound's gap is typically 1 to 2 eV too narrow, and can close.", "With spin–orbit coupling a gap in r²SCAN is usually too narrow, so it needn't be nearer the real one than the gap without."], "values": {"mean_charges_e": {"Ag": 0.68, "Bi": 2.09, "O": -1.17, "F": -0.8}, "mean_basin_volumes_Å3": {"Ag": 21.1, "Bi": 17.1, "O": 13.3, "F": 12.9}}, "structure": {"cell": {"a": 3.524, "b": 12.057, "c": 7.267}, "sites": [["Ag", "4a", 0, 0, 0], ["Bi", "4c", 0, 0.2792, 0.25], ["O", "4c", 0, 0.8924, 0.25], ["F", "8f", 0, 0.3336, 0.5532]], "relaxed_in": "r²SCAN", "starting_structure": "a calculated one from the Open Quantum Materials Database"}, "ground_state": {"method": "r²SCAN", "program": "our DFT code", "energy_above_hull_meV_per_atom": 28, "magnetic_order": "none"}, "run_times": {"this_property": ["Our DFT code, r²SCAN single point with Bader charges (10 atoms, 270 k-points): 16 s on 4 vCPUs (AMD EPYC)."]}}